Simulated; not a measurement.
{"formula": "LiO3", "space_group": "Imm2", "property": "phonon spectrum", "method": {"name": "harmonic phonons by finite displacements in r²SCAN", "program": "The DFT code for the forces and phonopy 4.13 for the dynamical matrices, with our own scripts for the force constants, their interpolation and the sums", "known_error": "In our tests of r²SCAN on magnetic insulators, mostly with a U, the highest optical frequency at Γ, without any longitudinal shift, was typically 1% from the measured one and at worst 35% (17 crystals), and the entropy, which lacks the spins' part, up to 22% too low (4). Those tests had phonopy's usual interpolation, and not this one, which hasn't been tested against measurement. It's least sure for the softest sound waves, which it can make too stiff or too soft, and so for the displacements, above all in layers, chains or molecules."}, "notes": ["The force constants are from frozen waves at 9 distinct wavevectors, on a superlattice that is at least 7 Å across.", "Its magnetic state has less symmetry than its space group, as has any distortion that comes with it, which can split modes, and where it makes two kinds of one named point, the softer is listed.", "The LO–TO splitting is from Born charges and ε∞ found by perturbation theory with PBEsol, on the crystal as relaxed in PBEsol, so the longitudinal modes and the highest frequency are less sure than the rest.", "The optical frequencies at Γ are without the shift of the longitudinal modes.", "On a superlattice under 10 Å across the displacements may be off by 5% or more, since it has few of the long waves on which they rest.", "The sums over the modes are given whether or not the crystal survives to each temperature, and leave out anharmonicity, thermal expansion and the spins' part.", "An instability between the calculated wavevectors could be missed, as could a weak one to a uniform strain.", "The Debye temperature is that of a Debye spectrum with the same mean frequency, and can lie far from the usual one, which rests on the sound waves.", "Wavevectors q are in the reciprocal axes of the conventional cell.", "The remaining notes are on the crystal's structure and ground state.", "r²SCAN can choose the wrong magnetic order, or give one to a crystal that really has none."], "caution": "The crystal's structure or ground state is in some doubt; see the notes after the results.", "values": {"has_imaginary_modes": false, "highest_frequency_cm-1": 1116, "optical_frequencies_at_gamma_cm-1": [166, 212, 238, 283, 289, 322, 681, 933, 1115], "highest_longitudinal_frequency_at_gamma_cm-1": 1116, "frequencies_at_zone_boundary_cm-1": {"q = (0, 0, 1)": [58, 123, 139, 188, 238, 238, 251, 313, 317, 706, 987, 1109], "q = (0, 1/2, 1/2)": [108, 123, 138, 182, 228, 246, 295, 305, 411, 684, 990, 1105], "q = (1/2, 0, 1/2)": [108, 115, 180, 211, 252, 255, 266, 308, 411, 693, 898, 1054], "q = (1/2, 1/2, 0)": [122, 167, 185, 226, 247, 272, 281, 282, 367, 683, 927, 1043]}, "dispersion_cm-1": {"(ζ, 0, 0)": {"ζ = 0": [0, 0, 0, 166, 221, 238, 283, 289, 330, 681, 933, 1115], "ζ = 1/4*": [85, 88, 118, 205, 235, 243, 288, 293, 376, 684, 925, 1086], "ζ = 1/2*": [121, 147, 181, 221, 239, 243, 274, 306, 401, 694, 906, 1055], "ζ = 3/4*": [105, 152, 183, 204, 217, 246, 262, 305, 329, 695, 955, 1077], "ζ = 1": [58, 123, 139, 188, 238, 238, 251, 313, 317, 706, 987, 1109]}, "(0, ζ, 0)": {"ζ = 0": [0, 0, 0, 166, 212, 246, 289, 322, 418, 681, 993, 1115], "ζ = 1/4*": [53, 62, 132, 156, 223, 237, 312, 319, 408, 684, 998, 1111], "ζ = 1/2*": [94, 108, 139, 198, 238, 247, 305, 331, 369, 691, 1003, 1104], "ζ = 3/4*": [115, 122, 130, 187, 241, 247, 294, 307, 327, 701, 995, 1106], "ζ = 1": [58, 123, 139, 188, 238, 238, 251, 313, 317, 706, 987, 1109]}, "(0, 0, ζ)": {"ζ = 0": [0, 0, 0, 166, 212, 238, 283, 322, 423, 689, 933, 1116], "ζ = 1/4*": [36, 45, 87, 162, 214, 230, 291, 322, 419, 692, 942, 1115], "ζ = 1/2*": [74, 82, 151, 162, 207, 223, 292, 320, 396, 700, 962, 1114], "ζ = 3/4*": [75, 111, 142, 191, 215, 232, 270, 315, 349, 705, 980, 1111], "ζ = 1": [58, 123, 139, 188, 238, 238, 251, 313, 317, 706, 987, 1109]}}, "density_of_states": {"bin_width_cm-1": 100, "percent_of_modes": [4, 26, 32, 13, 1, 0, 8, 0, 0, 8, 7, 2]}, "mean_frequency_cm-1": 395, "mean_frequency_by_element_cm-1": {"Li": 291, "O": 430}, "debye_temperature_of_the_mean_frequency_K": 757, "widest_gap_cm-1": 255, "branch_groups": [{"branches": 9, "range_cm-1": [0, 423], "kinetic_energy_percent": {"O": 67, "Li": 33}}, {"branches": 1, "range_cm-1": [678, 706], "kinetic_energy_percent": {"O": 99}}, {"branches": 1, "range_cm-1": [898, 1003], "kinetic_energy_percent": {"O": 99}}, {"branches": 1, "range_cm-1": [1042, 1116], "kinetic_energy_percent": {"O": 100}}], "zero_point_energy_meV_per_atom": 73.4, "vibrational_free_energy_meV_per_atom": {"50 K": 73, "100 K": 72, "200 K": 62, "298 K": 45, "600 K": -42, "1000 K": -212}, "vibrational_entropy_J_per_K_mol_atoms": {"50 K": 1.0, "100 K": 4.9, "200 K": 13.4, "298 K": 20.1, "600 K": 34.6, "1000 K": 46.5}, "isochoric_heat_capacity_J_per_K_mol_atoms": {"50 K": 2.8, "100 K": 8.8, "200 K": 15.4, "298 K": 18.5, "600 K": 22.5, "1000 K": 23.9}, "isochoric_specific_heat_at_298_K_J_per_g_K": 1.34, "mean_on_site_force_constant_N_per_m": {"Li": 37, "O": 290}, "rms_displacement_along_one_axis_at_298_K_Å": {"Li": 0.143, "O": 0.121}, "rms_displacement_along_one_axis_at_0_K_Å": {"Li": 0.096, "O": 0.068}, "rms_displacement_by_axis_at_298_K_Å": {"Li": {"a": 0.135, "b": 0.138, "c": 0.154}, "O": {"a": 0.141, "b": 0.101, "c": 0.119}}}, "structure": {"cell": {"a": 2.898, "b": 4.953, "c": 5.413}, "sites": [["Li", "2a", 0, 0, 0], ["O", "2a", 0, 0, 0.5024], ["O", "4d", 0, 0.2231, 0.6422]], "relaxed_in": "r²SCAN", "starting_structure": "a calculated one from the Open Quantum Materials Database"}, "ground_state": {"method": "r²SCAN", "program": "dft", "energy_above_hull_meV_per_atom": 118, "magnetic_order": "antiferromagnetic"}, "notes_on_the_results": {"notes": ["For the interpolation, each force constant, apart from the dipoles' part, which is summed by Ewald's method, is shared among its pair's periodic images, with weights that fall as the seventh power of their distance, and the shares are then adjusted to meet Born and Huang's conditions of rotational invariance and zero stress. That leaves the modes at the superlattice's own wavevectors as they were calculated.", "The zone's boundary is listed only where a wave doubles the cell. The softest mode there has 92% of its kinetic energy on O. O moves furthest.", "The forces are those of its calculated antiferromagnetic order at 0 K.", "The dispersion's lines are in the reciprocal axes of the conventional cell, and run from Γ up to the wave that doubles the primitive cell. A point with * is interpolated, which is least sure for the lowest branches, and can make a real mode imaginary, or an imaginary one real. At ζ = 0 the longitudinal modes have their shift for that direction. On a superlattice under 10 Å across, a low mode with * can be off by half or more, as one was in our test of HfVGe. The moments make some equivalent directions unlike. Each line is only one of those, and its indices don't say which.", "The remaining notes are on the crystal's structure and ground state.", "Where a spin is spread over several atoms, as here, the gap in r²SCAN was typically about half of HSE06's in our tests."]}, "run_times": {"this_property": ["r²SCAN single point (8 atoms, 288 k-points, spin-polarised): 15 s on 4 vCPUs (AMD EPYC).", "r²SCAN single point, 85 runs (spin-polarised): from 5 s (8 atoms, 288 k-points) to 13 s (16 atoms, 144 k-points) on 16 vCPUs (AMD EPYC), summing to 12 min.", "PBEsol single point, 2 runs (8 atoms, spin-polarised): 6 s (128 k-points) and 10 s (512 k-points) on 4 vCPUs (AMD EPYC).", "PBEsol relaxation (8 atoms, 243 k-points, spin-polarised, 9 steps): 9 s on 16 vCPUs (AMD EPYC).", "PBEsol single point with band energies (8 atoms, 512 k-points, bands at 399 k-points, spin-polarised): 12 s on 16 vCPUs (AMD EPYC).", "PBEsol single point with band energies (8 atoms, 512 k-points, bands at 78 k-points, spin-polarised): 15 s on 4 vCPUs (AMD EPYC).", "PBEsol DFPT permittivity and Born charges with their ground state (8 atoms, 512 k-points, 1,024-point k-mesh for the field's response in a reduced basis, 3,584-point k-mesh for the sum of the electric susceptibility, spin-polarised): 2.7 min on 16 vCPUs (AMD EPYC).", "phonopy, phonon spectrum and thermal properties from given force constants (4 atoms): 2 s on 4 vCPUs (AMD EPYC).", "phonopy, phonon spectrum and thermal properties from given force constants (4 atoms): 45 s on 1 vCPU (Intel Xeon).", "phonopy, phonon density of states from given force constants (4 atoms): 20 s on 1 vCPU (Intel Xeon).", "phonopy, phonon dispersion from given force constants (4 atoms): 1 s on 1 vCPU (Intel Xeon).", "Together these used 4.1 vCPU-hours."]}}